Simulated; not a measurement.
{"property": "XPS core-level shifts at a defect", "host": "monoclinic ZrO₂", "formula": "ZrO2", "space_group": "P2_1/c", "defect": "C on a site of O next to Nb on a site of Zr", "symbol": "C_O–Nb_Zr(-1)", "charge": -1, "series": ["Core-level shifts of C in monoclinic ZrO₂", "Core-level shifts of Nb in monoclinic ZrO₂", "Core-level shifts of the host's atoms around a guest on a site of O next to Nb on a site of Zr in monoclinic ZrO₂"], "method": "Every value is calculated by DFT, and not measured, in the plane-wave PAW program VASP 6.6.1. The cell has 144 sites, on a lattice from r²SCAN in our DFT code, with one mean-value k-point, a cutoff of 410 eV and the PAW files C, Nb_sv, O and Zr_sv. The start is the lowest state of this charge in an earlier search of many sites, shapes and spins, in r²SCAN and HSE06. Its relaxation is in the meta-GGA r²SCAN, as a closed shell. That state's bonds, charges and core levels are used to choose at most three atoms, within 5.5 Å of the defect. On that structure, r²SCAN, the screened hybrid HSE06 and the GGA PBEsol give each one's binding energy as the difference of two total energies (ΔSCF), without and with a whole core hole. Its electron leaves the cell, the valence electrons relax, and the atoms and the other core electrons are held. The hole has no spin, and there is no spin–orbit coupling. Such an energy holds a constant of the PAW file, so only its shift is given, from a reference in the same supercell. Our own code aligns each cell with the perfect one by its far atoms' core levels, and takes out the potential of a charged defect's images, as Kumagai and Oba's point charges (Phys. Rev. B 89, 195205) in the crystal's calculated static permittivity. Bader charges are from critic2, with the smooth valence density summed in the whole density's basins, so they can differ from all-electron ones. The warm-ups start from neutral atoms' density, which in a charged cell draws a harmless warning from VASP's mixer (BRMIX).", "definitions": "A positive shift is to a higher binding energy. It's that between two peaks of one sample, with one Fermi level, in the limit of few defects. A defect that moves the Fermi level also moves all the peaks together, which isn't counted. A charged defect's own potential is counted, with no screening by free carriers or by a nearby defect of the other sign. The initial-state part is from the Kohn–Sham core level in the ground state, and the screening part is the rest, which is negative where the electrons screen the hole better than at the reference. The final state is the one that an SCF with a closed shell reached, and there are no satellites, widths or intensities. Few atoms lie beside a dilute defect, so a shift doesn't show that its peak could be seen. A small v is a vacancy.", "lab_check": "This method missed its lab check, whose mark was a mean miss of 25%. On 36 shifts of a host's atom with one or two known bonds changed, r²SCAN's mean miss was 0.63 eV, or 56% of the measured shifts' mean size (59% in HSE06 and 52% in PBEsol). Of the 34 that were measured at 0.3 eV or more, it gave 33 the right sign and 1 almost no shift, but it gave the smaller shift of Si–H in silicon the wrong sign. All are lines of O, C, Si, Ge or As, so no metal's line was checked, and none was measured at a lone defect in a bulk crystal. They are of the same bond at a surface, at an interface or in a film, where its strain, screening and charge differ. Our shift was too large in 13 of the 14 where our defect was charged (mostly O–H), and too small in 15 of the 22 where it was neutral. On 6 shifts between two forms of a guest, mostly in heavily doped or implanted samples, r²SCAN's mean miss was 2.55 eV (89%), with every sign right. Most of that miss is from two shifts in SiO₂ between forms of opposite charge, which it made about 2.5 times too large.", "known_error": "In our tests in r²SCAN, a cell about twice as large moved 35 shifts at 16 charged defects by a mean 0.02 eV (1.5% of their mean size) and at most 0.08, and 12 shifts at 6 neutral ones by a mean 0.04 eV (6%) and at most 0.15, at a deep defect in silicon. A cutoff of 600 eV with harder PAW files for the light elements moved 20 shifts by a mean 0.01 eV (0.7%). Like atoms' core levels in the perfect cells differ by up to 0.04 eV, and mostly by under 0.01, so a shift of under 0.1 eV means little. Searching 61 defects again, with three times the random moves, found a lower state at 7 of their 183 stable charges (4%).", "lines": [{"line": "C 1s", "atom": "C1", "which": "the defect's own C", "neighbours_in_r²SCAN": "1 Nb at 1.93 Å and 3 Zr at 2.20 to 2.28 Å", "Bader_charge_in_r²SCAN_e": -1.6, "against": "the line of C_i(+4) in the same crystal", "note": "With the hole in the reference the lowest empty level lies only 0.03 eV in r²SCAN and 0.03 eV in PBEsol above the highest filled one, at this k-point. So some charge may have fallen towards that hole, or another final state may lie close by, and this shift is less sure.", "shift_eV": {"r²SCAN": -11.21, "HSE06": -11.61, "PBEsol": -10.35}, "agreement_between_methods": "The three methods agree on the sign. They span 1.26 eV, or 11% of their mean size.", "parts_in_r²SCAN_eV": {"initial_state": -9.59, "screening": -1.62}, "alignment_and_images_included_in_r²SCAN_eV": -0.86, "reference_sites_in_r²SCAN": [{"neighbours": "3 O at 1.28 to 1.29 Å and 3 Zr at 2.48 to 2.87 Å", "Bader_charge_e": 2.27}]}, {"line": "Nb 3d", "atom": "Nb2", "which": "the defect's own Nb", "neighbours_in_r²SCAN": "1 C at 1.93 Å and 6 O at 2.03 to 2.28 Å", "Bader_charge_in_r²SCAN_e": 2.49, "against": "the line of Nb_Zr(+1) in the same crystal", "shift_eV": {"r²SCAN": -2.19, "HSE06": -2.41, "PBEsol": -2.02}, "agreement_between_methods": "The three methods agree on the sign. They span 0.39 eV, or 18% of their mean size.", "parts_in_r²SCAN_eV": {"initial_state": -1.85, "screening": -0.34}, "alignment_and_images_included_in_r²SCAN_eV": -0.31, "reference_sites_in_r²SCAN": [{"neighbours": "7 O at 1.92 to 2.26 Å", "Bader_charge_e": 2.83}]}, {"line": "O 1s", "atom": "O10", "which": "the O whose bonds the defect changes most, or one of several such, which is on or near a site of its own, 2.3 Å from the nearest part of the defect", "neighbours_in_r²SCAN": "2 Zr at 2.02 to 2.04 Å and 1 Nb at 2.28 Å", "Bader_charge_in_r²SCAN_e": -1.29, "against": "the line of O on the same kind of site in the perfect crystal", "shift_eV": {"r²SCAN": -0.36, "HSE06": -0.37, "PBEsol": -0.34}, "shift_from_the_mean_line_of_all_its_sites_eV": {"r²SCAN": -0.58, "HSE06": -0.62, "PBEsol": -0.56}, "agreement_between_methods": "The three methods agree on the sign. They span 0.03 eV, or 8% of their mean size.", "parts_in_r²SCAN_eV": {"initial_state": -0.25, "screening": -0.11}, "alignment_and_images_included_in_r²SCAN_eV": -0.14, "reference_sites_in_r²SCAN": [{"share": 0.5, "neighbours": "4 Zr at 2.15 to 2.27 Å", "Bader_charge_e": -1.36, "shift_from_the_mean_eV": 0.22}, {"is_this_atom's": true, "share": 0.5, "neighbours": "3 Zr at 2.05 to 2.16 Å", "Bader_charge_e": -1.3, "shift_from_the_mean_eV": -0.22}]}], "structure_in_r²SCAN": {"shape": "One C lies on a 4-fold site of O, with 1 Nb at 1.93 Å, 3 Zr at 2.20 to 2.28 Å and 5 O at 2.64 to 2.82 Å. One Nb lies on a 7-fold site of Zr, with 1 C at 1.93 Å and 6 O at 2.03 to 2.28 Å. Those two atoms are 1.93 Å apart. The site of O that holds C is of kind 1 of 2, which has 4 Zr at 2.15 to 2.27 Å in the perfect crystal.", "largest_force_eV_per_Å": 0.03, "triplet_above_the_closed_shell_at_this_structure_and_k_point_eV": 2.55, "nearest_and_most_shifted_atoms": {"columns": "atom, x, y and z (Å from the defect's middle), Bader charge (e), and initial-state shift (eV; C 1s, Nb 3d, O 1s and Zr 3d) from its own site in the perfect crystal, or for one of the defect's own atoms from its reference", "rows": ["C1 -0.268 -0.673 -0.638 -1.60 -9.59", "Nb2 0.269 0.673 0.638 +2.49 -1.85", "O3 1.495 2.142 -0.025 -1.27 +0.01", "O4 1.997 -0.351 1.010 -1.27 -0.02", "O5 -1.244 1.793 1.659 -1.33 -0.10", "Zr6 -1.881 -1.842 0.303 +2.54 -0.64", "Zr7 -1.457 0.287 -2.291 +2.55 -0.59", "O8 -0.775 -0.806 1.993 -1.33 -0.12", "Zr9 0.714 -2.292 -1.900 +2.58 -0.46", "O10 1.072 1.388 2.648 -1.29 -0.25", "O11 -0.859 1.887 -0.933 -1.33 -0.19", "O12 -2.731 -1.182 -1.588 -1.30 -0.26", "O13 0.088 -0.842 -3.365 -1.36 -0.18", "O14 -0.829 -3.481 -0.916 -1.36 -0.20", "O15 2.502 -1.250 -1.635 -1.30 -0.17", "O16 1.541 -3.032 -0.010 -1.30 -0.18", "O17 -3.217 1.414 -2.619 -1.30 -0.24", "O18 -3.637 -3.025 -0.020 -1.30 -0.27", "O19 1.935 -3.853 -2.638 -1.30 -0.27"]}, "references": {"C_i(+4)": "One C lies between the sites, with 3 O at 1.28 to 1.29 Å and 3 Zr at 2.48 to 2.87 Å.", "Nb_Zr(+1)": "One Nb lies on a 7-fold site of Zr, with 7 O at 1.92 to 2.26 Å."}, "primitive_cell_Å": ["5.1534 0.0000 -0.0098", "0.0000 5.2249 0.0000", "-0.8617 0.0000 5.2606"], "supercell_matrix": [[-1, -2, -1], [1, -2, 1], [-2, 1, 1]], "nearest_image_Å": 12.5}, "run_times": ["r²SCAN relaxation in VASP, with core levels and a triplet's single point, 3 runs (144 to 145 atoms): 816 to 1,502 s each on 16 vCPUs (AMD EPYC).", "r²SCAN relaxation of the perfect cell in VASP, with core levels and Bader charges (144 atoms): 405 s on 16 vCPUs (AMD EPYC).", "r²SCAN single point in VASP, and its Bader charges in critic2, 4 runs (144 to 145 atoms): 184 to 344 s each on 16 vCPUs (AMD EPYC).", "r²SCAN single points without a core hole and with each, in VASP, from a semilocal warm-up, 4 runs (144 to 145 atoms): 598 to 1,109 s each on 16 vCPUs (AMD EPYC, Intel Xeon).", "HSE06 single point without a core hole, in VASP, from a semilocal warm-up, 4 runs (144 to 145 atoms): 890 to 1,571 s each on 16 vCPUs (AMD EPYC, Intel Xeon).", "HSE06 single point with a core hole, in VASP, from a semilocal warm-up, 7 runs (144 to 145 atoms): 691 to 1,860 s each on 16 vCPUs (AMD EPYC, Intel Xeon).", "PBEsol single points without a core hole and with each, in VASP, from a semilocal warm-up, 4 runs (144 to 145 atoms): 247 to 553 s each on 16 vCPUs (AMD EPYC, Intel Xeon).", "PBEsol single point without a core hole, in VASP, from a semilocal warm-up (144 atoms): 140 s on 16 vCPUs (AMD EPYC)."]}